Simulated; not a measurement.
{"title": "Selective deposition: binding and first reactions of MoO₂(acac)₂ [bis(acetylacetonato)dioxomolybdenum] on β-Si₃N₄(0001) with 6.0 OH and 6.0 NH per nm²", "notation": "A star marks what is bound to the surface. acac is acetylacetonato.", "series": [{"series": "Selective deposition: MoO₂(acac)₂ [bis(acetylacetonato)dioxomolybdenum] on each surface", "what_changes": "the surface"}, {"series": "Selective deposition: each precursor on β-Si₃N₄(0001) with 6.0 OH and 6.0 NH per nm²", "what_changes": "the precursor"}], "method": {"slab": "The slab was cut from the bulk crystal, with five atomic planes. Its lowest layers are held at the bulk's places, and their cut bonds are capped with H. Its top was annealed with the learned potential PET-MAD-S 1.6, and r²SCAN+rVV10 then chose among several forms. For this record DFT relaxed all but the 60 held atoms of the slab's 150 (Si₄₅N₆₀H₃₆O₉), in a periodic cell of 13.16 by 13.16 Å at 120° (1.50 nm²) that is 30 Å high.", "dft": "Plane-wave PAW DFT, with a cutoff of 540 eV (around which the plane waves fade out), the Γ point alone, Gaussian smearing of 0.01 eV and a dipole correction. Each gas is one molecule in a box, at the same cutoff. Structures were converged on r²SCAN+rVV10's own forces, to 0.03 eV/Å unless a doubt says otherwise, by our optimiser, in which a learned potential only chooses the next point. Each energy is then a single point with a search for lower electronic states, magnetic ones included. The values in HSE06-D3(BJ), optB88-vdW, rev-vdW-DF2 and ωB97M-V are such single points on r²SCAN+rVV10's structures, and not those methods' own minima or saddles.", "search_for_poses": "Poses of the whole molecule were proposed by the learned potential PET-MAD-S 1.6.0 and another learned potential, from 240 starts and by brief heating. DFT relaxed 6 of the lowest. The bound state is the lowest that stayed whole, of those and of the reactions' own starts, and a lower one may exist.", "search_for_reactions": "The sorts of reaction were chosen by rule, from the molecule's groups and the face's sites. Each was searched with the potential PET-MAD (PET-MAD-S 1.6, learned from r²SCAN without spin), with D3(BJ) added, from many docked starts at a few sites of each kind and from the lowest poses, by climbing from half-made bonds and by driving them. A second search with a learned potential proposed further paths. DFT followed the likeliest paths of the likeliest sorts, going by their tops and by how firmly their products are held. A product is its own path's, and a lower one may lie at another site. A saddle has a negative curvature in DFT, and was followed down on both sides. No barrier was searched for between the gas, the bound state and a path's own start. A lower path, or another reaction altogether, may exist.", "warnings": "The optimiser's points go through the program's interface for dynamics, which can warn of a trajectory's energy whenever the search jumps to an unrelated structure. A real change of electronic state at a given structure shows against its single point, and is then listed as a doubt.", "states": "All of these are r²SCAN+rVV10's, unless a key names another method. An atom's number is its place in the cell, and a bonded neighbour is any atom within about 1.3 times the sum of the covalent radii, which at a saddle can be a mere contact. Energies count from the surface before the step, with any arriving gas far away. An imaginary wavenumber is from DFT's curvature along a direction that the optimiser's model gave, so its size is a lower limit. A slab's gap and edges are those of the whole thin slab at its k-points, surface states and underside included, so they aren't the material's own. Where a molecule has no bound empty level, its LUMO is a state of its box. The dipole is the whole cell's, and is positive where its positive end is on top. Lists of vibrations hold the other atoms still, and so can give a smaller imaginary one. Positions are those of the molecule and the atoms that hold it, with the vacuum along +z."}, "known_errors": ["This method's transition states missed our check against measurements: r²SCAN+rVV10 put 18 of 19, mostly of small molecules on silicon and metals, lower against the gas than experiments do, and was off by 0.38 eV on average (76% of their mean size, or 3.7 decades in a rate at 250 °C), and rev-vdW-DF2 by 0.30 eV (59%). A second check judged r²SCAN+rVV10's mean errors by pass marks that we fixed beforehand. Its measurements are mostly of small molecules, and its desorptions mostly of weakly bound ones, near 200 K. The 55 free-energy barriers to desorption from metals were 22% off, mostly too high, which passes, but is no better than guessing one value for all (rev-vdW-DF2 was 30% off, mostly too low, and misses). Without Au and Ag r²SCAN+rVV10's error is 32%, which would miss. The 31 on bare oxides and graphite were 18% off, which passes (rev-vdW-DF2 was 29% off, and misses). The 20 prefactors of desorption were 1.5 decades off, mostly too high, which only just passes, but is no better than guessing one value for all. The 16 free-energy barriers to a first reaction on metals were 26% off, mostly too low, which misses (rev-vdW-DF2 was 26% off, mostly too low, and misses). The 14 free-energy barriers to a layer's decomposition on metals were 51% off, mostly too high, which misses, and is no better than guessing one value for all (rev-vdW-DF2 was 50% off, and misses). The worst was four times too high, in a perfect layer that left its fragments no free site, and 3 more layers gave no value. The 10 chances that a precursor reacts at a collision were 4.2 decades off, too high in 8, which misses, and is no better than guessing one value for all (rev-vdW-DF2 was 4.0 decades off, too high in 8, and misses). About half of those references are our estimates from the dose that saturates a face, whereas the calculation is for its best site. The 12 chances that H₂ or CH₄ reacts at a collision with a metal were 1.6 decades off, too high in 12, which passes (rev-vdW-DF2 was 1.0 decades off, too high in 10, and passes). The 43 full layers' densities were 27% off, which misses. On metals the outcome was right for 42 of 43 molecules that react on heating, and 18 of 27 that leave whole, which misses. Another 5 of its slowest cases hadn't ended. No rate was checked for a precursor of Mo, Ru or Hf, on a native oxide, or for any precursor on a layer.", "In r²SCAN+rVV10, 39 bound states moved by 0.02 eV on average (1% of the binding), and by 0.2 eV at most. The tops of 34 fastest reactions moved by 0.11 eV (11% of the barrier): four were lower by 0.1 to 0.5 eV, and three were higher, the worst by 0.8 and 1.2 eV. Once a slower reaction's top fell by 0.5 eV, which made it the fastest. Both searches share their potentials and their rules for sites, so they can miss the same path.", "Outside the rates, energies are electronic ones, extrapolated to no smearing, with no zero-point, thermal or entropy terms and no spin–orbit coupling. They hold for this slab and coverage, and the slab's size wasn't varied for this case.", "The face is one ideal slab, without steps, defects or impurities other than any that its description names, and it carries one such molecule in each cell.", "These are calculated steps on ideal slabs, and no forecast of whether or where a film grows, even where the methods agree. A rule that we built on such steps called 22 of 50 published cases of selective deposition rightly (44%), where always saying “no selectivity” gets 25.", "The hydroxylated Si₃N₄ slab isn't in its lowest form. The values here count from the slab as it was prepared, unless they say otherwise."], "doubts": ["Some of these results are doubtful; see the notes after them."], "binding": {"value": {"quantity": "adsorption energy, which is negative where it binds. With its sign turned it's the barrier to desorption, if none lies in the way of adsorption", "eV": {"r²SCAN+rVV10": -1.39, "HSE06-D3(BJ)": -1.47, "optB88-vdW": -1.55, "rev-vdW-DF2": -1.21, "ωB97M-V": -1.38}, "agreement": "The slab's 5 methods with dispersion agree on the sign, and span 0.34 eV, or 24% of r²SCAN+rVV10's value."}, "relaxed_poses_above_the_lowest_in_r²SCAN+rVV10_eV": "0.00, 0.01, 0.04, 0.07, 0.10, 0.16. These are the relaxations' own energies, before any search for a lower magnetic state.", "held_by": "3 hydrogen bonds between its O and the face's H", "shortest_distances_Å": {"its O to the face's H": 1.84}, "states": {"the surface alone": {"bonded_neighbours_Å": {"H136": "O133 0.97", "H149": "O146 0.97"}, "bader_charges_e": {"H136": 0.61, "H149": 0.61}, "gap_eV": {"r²SCAN+rVV10": 4.69, "HSE06-D3(BJ)": 5.07}, "band_edges_from_the_vacuum_eV": {"r²SCAN+rVV10": {"highest_filled": -6.61, "lowest_empty": -1.92}, "HSE06-D3(BJ)": {"highest_filled": -7.25, "lowest_empty": -2.17}}, "dipole_e_Å": -1.2}, "the free molecule": {"bonded_neighbours_Å": {"Mo151": "O152 1.69, O153 1.69, O160 2.01, O174 2.01, O170 2.22, O156 2.22", "O152": "Mo151 1.69", "O153": "Mo151 1.69"}, "bader_charges_e": {"Mo151": 2.76, "O152": -0.8, "O153": -0.8}, "homo_lumo_gap_eV": {"r²SCAN+rVV10": 3.36, "HSE06-D3(BJ)": 4.21}}, "the bound molecule": {"bonded_neighbours_Å": {"H136": "O133 0.97", "H149": "O146 0.97", "Mo151": "O152 1.71, O153 1.72, O160 1.97, O174 2.03, O170 2.11, O156 2.20", "O152": "Mo151 1.71", "O153": "Mo151 1.72"}, "bader_charges_e": {"H136": 0.64, "H149": 0.64, "Mo151": 2.79, "O152": -0.85, "O153": -0.89, "sum over the atoms from the gas": 0.03}, "gap_eV": {"r²SCAN+rVV10": 2.06, "HSE06-D3(BJ)": 3.03}, "dipole_e_Å": 0.02}}, "vibrations": {"method": "r²SCAN+rVV10, harmonic, with imaginary wavenumbers written as negative", "moving_atoms": "C10H17MoO6", "zero_point_energy_less_the_reactants_eV": 0.01, "wavenumbers_per_cm": [3512, 3500, 3347, 3214, 3207, 3153, 3144, 3143, 3140, 3104, 3103, 3094, 3089, 3034, 3029, 3025, 3020, 1618, 1596, 1565, 1543, 1479, 1475, 1471, 1463, 1461, 1459, 1456, 1451, 1394, 1392, 1381, 1380, 1376, 1367, 1310, 1283, 1204, 1199, 1134, 1053, 1046, 1044, 1043, 1035, 1034, 1028, 1026, 968, 965, 963, 960, 956, 914, 879, 816, 816, 794, 684, 676, 661, 657, 651, 588, 577, 569, 546, 539, 468, 460, 439, 426, 414, 379, 321, 303, 292, 276, 266, 259, 242, 236, 204, 180, 178, 172, 161, 158, 144, 142, 138, 113, 92, 80, 74, 70, 67, 51, 44, 32, 23, 19]}, "positions_Å": "O133 -4.78 12.78 14.41; H136 -3.90 12.45 14.66; O146 0.14 12.80 14.29; H149 0.36 12.38 15.14; Mo151 -2.02 11.53 16.76; O152 -0.32 11.69 16.77; O153 -2.43 11.43 15.09; C154 -6.38 10.63 16.94; C155 -4.91 10.37 16.98; O156 -4.17 11.37 17.18; C157 -4.41 9.06 16.82; C158 -3.08 8.74 17.00; C159 -2.62 7.32 17.06; O160 -2.13 9.62 17.19; H161 -6.67 11.16 17.85; H162 -6.97 9.72 16.84; H163 -6.59 11.29 16.10; H164 -5.10 8.26 16.64; H165 -3.36 6.64 16.65; H166 -1.68 7.22 16.52; H167 -2.43 7.05 18.11; C168 -2.86 12.57 20.97; C169 -2.78 12.79 19.50; O170 -2.15 11.91 18.84; C171 -3.38 13.91 18.91; C172 -3.25 14.21 17.56; C173 -3.88 15.41 16.96; O174 -2.58 13.48 16.73; H175 -1.87 12.34 21.36; H176 -3.28 13.43 21.50; H177 -3.49 11.70 21.16; H178 -3.92 14.60 19.53; H179 -4.32 16.07 17.72; H180 -3.16 15.95 16.35; H181 -4.67 15.08 16.27"}, "notes_on_the_binding": ["HSE06-D3(BJ)'s values are less sure, since the program warned of the bound molecule (dispersion reference change)."], "reactions": [{"sort": "exchange of its acac with the face's O–H", "equation": "O–H* + MoO₂(acac)₂ → O–MoO₂(acac)* + Hacac", "reacting_bonds": {"where_the_path's_search_began": "at an OH bonded to one Si, with that group's own hydrogen", "bonds_to_form": ["H136–O156", "Mo151–O133"], "bonds_to_break": ["O133–H136"], "bonds_free_to_break_or_stay": ["Mo151–O156", "Mo151–O160"]}, "outcome": "Two saddles were found on the path.", "values": [{"quantity": "barrier, from the bound molecule to the highest saddle", "eV": {"r²SCAN+rVV10": 0.7, "HSE06-D3(BJ)": 0.75, "optB88-vdW": 0.65, "rev-vdW-DF2": 0.72, "ωB97M-V": 0.65}, "agreement": "The slab's 5 methods with dispersion span 0.10 eV, or 14% of r²SCAN+rVV10's value."}, {"quantity": "energy of the highest saddle, from the reactants apart", "eV": {"r²SCAN+rVV10": -0.69, "HSE06-D3(BJ)": -0.72, "optB88-vdW": -0.9, "rev-vdW-DF2": -0.49, "ωB97M-V": -0.73}, "agreement": "The slab's 5 methods with dispersion agree on the sign, and span 0.41 eV, or 59% of r²SCAN+rVV10's value."}, {"quantity": "reaction energy with all the products on the surface, from the reactants apart", "eV": {"r²SCAN+rVV10": -1.0, "HSE06-D3(BJ)": -1.14, "optB88-vdW": -1.23, "rev-vdW-DF2": -0.85, "ωB97M-V": -1.1}, "agreement": "The slab's 5 methods with dispersion agree on the sign, and span 0.38 eV, or 38% of r²SCAN+rVV10's value."}, {"quantity": "reaction energy with the by-product in the gas, from the reactants apart", "eV": {"r²SCAN+rVV10": -0.35, "HSE06-D3(BJ)": -0.53, "optB88-vdW": -0.42, "rev-vdW-DF2": -0.28, "ωB97M-V": -0.38}, "agreement": "The slab's 5 methods with dispersion agree on the sign, and span 0.25 eV, or 71% of r²SCAN+rVV10's value."}, {"quantity": "desorption energy of the by-product, which includes the surface's relaxation afterwards, with no barrier searched for", "eV": {"r²SCAN+rVV10": 0.66, "HSE06-D3(BJ)": 0.6, "optB88-vdW": 0.81, "rev-vdW-DF2": 0.57, "ωB97M-V": 0.72}, "agreement": "The slab's 5 methods with dispersion agree on the sign, and span 0.24 eV, or 36% of r²SCAN+rVV10's value."}], "notes": ["HSE06-D3(BJ)'s values are less sure, since the program warned of saddle 1 and the path's end (dispersion reference change)."], "states": [{"state": "the path's start", "is": "a minimum", "energy_eV": -0.8, "lengths_Å": {"H136–O156": 2.64, "Mo151–O133": 2.33, "O133–H136": 0.99, "Mo151–O156": 2.2, "Mo151–O160": 2.12}, "bonded_neighbours_Å": {"O133": "H136 0.99, Si85 1.65, Mo151 2.33", "H136": "O133 0.99", "Mo151": "O152 1.68, O153 1.72, O170 2.08, O160 2.12, O156 2.20, O174 2.30, O133 2.33", "O156": "C155 1.27, Mo151 2.20", "O160": "C158 1.29, Mo151 2.12"}, "bader_charges_e": {"O133": -1.48, "H136": 0.63, "Mo151": 2.74, "O156": -1.2, "O160": -1.19, "sum over the atoms from the gas": -0.01}, "gap_eV": {"r²SCAN+rVV10": 2.84, "HSE06-D3(BJ)": 3.85}, "dipole_e_Å": -0.61}, {"state": "saddle 1", "is": "a saddle", "energy_eV": -0.69, "lengths_Å": {"H136–O156": 2.7, "Mo151–O133": 2.24, "O133–H136": 0.99, "Mo151–O156": 2.69, "Mo151–O160": 2.02}, "angles_deg": {"O133–H136–O156": 86, "Mo151–O156–H136": 63, "H136–O133–Mo151": 116, "O156–Mo151–O133": 69, "O160–Mo151–O133": 77}, "imaginary_wavenumber_per_cm": 67, "bonded_neighbours_Å": {"O133": "H136 0.99, Si85 1.65, Mo151 2.24", "H136": "O133 0.99", "Mo151": "O152 1.69, O153 1.71, O160 2.02, O170 2.05, O133 2.24, O174 2.31", "O156": "C155 1.25", "O160": "C158 1.31, Mo151 2.02"}, "bader_charges_e": {"O133": -1.48, "H136": 0.64, "Mo151": 2.73, "O156": -1.21, "O160": -1.2}, "gap_eV": {"r²SCAN+rVV10": 2.61, "HSE06-D3(BJ)": 3.6}, "dipole_e_Å": -0.6}, {"state": "intermediate 1", "is": "a minimum", "energy_eV": -1.11, "lengths_Å": {"H136–O156": 1.72, "Mo151–O133": 2.45, "O133–H136": 0.99, "Mo151–O156": 3.7, "Mo151–O160": 1.94}, "bonded_neighbours_Å": {"O133": "H136 0.99, Si85 1.66, Mo151 2.45", "H136": "O133 0.99", "Mo151": "O152 1.68, O153 1.71, O160 1.94, O174 2.07, O170 2.09, O133 2.45", "O156": "C155 1.24", "O160": "C158 1.32, Mo151 1.94"}, "bader_charges_e": {"O133": -1.49, "H136": 0.66, "Mo151": 2.76, "O156": -1.22, "O160": -1.18}, "gap_eV": {"r²SCAN+rVV10": 1.91, "HSE06-D3(BJ)": 2.9}, "dipole_e_Å": 0.0}, {"state": "saddle 2", "is": "a saddle", "energy_eV": -0.73, "lengths_Å": {"H136–O156": 1.07, "Mo151–O133": 2.16, "O133–H136": 1.45, "Mo151–O156": 3.51, "Mo151–O160": 2.02}, "angles_deg": {"O133–H136–O156": 162, "Mo151–O156–H136": 35, "H136–O133–Mo151": 95, "O156–Mo151–O133": 45, "O160–Mo151–O133": 74}, "imaginary_wavenumber_per_cm": 95, "bonded_neighbours_Å": {"O133": "Si85 1.63, Mo151 2.16", "H136": "O156 1.07", "Mo151": "O152 1.69, O153 1.70, O160 2.02, O174 2.07, O170 2.14, O133 2.16", "O156": "H136 1.07, C155 1.29", "O160": "C158 1.29, Mo151 2.02"}, "bader_charges_e": {"O133": -1.51, "H136": 0.67, "Mo151": 2.78, "O156": -1.23, "O160": -1.22}, "gap_eV": {"r²SCAN+rVV10": 1.82, "HSE06-D3(BJ)": 2.8}, "dipole_e_Å": 0.07}, {"state": "the path's end", "is": "a minimum", "energy_eV": -1.0, "lengths_Å": {"H136–O156": 0.99, "Mo151–O133": 2.01, "O133–H136": 3.32, "Mo151–O156": 4.11, "Mo151–O160": 2.1}, "bonded_neighbours_Å": {"O133": "Si85 1.61, Mo151 2.01", "H136": "O156 0.99", "Mo151": "O153 1.70, O152 1.71, O133 2.01, O174 2.03, O160 2.10, O170 2.25", "O156": "H136 0.99, C155 1.31", "O160": "C158 1.29, Mo151 2.10"}, "bader_charges_e": {"O133": -1.48, "H136": 0.65, "Mo151": 2.78, "O156": -1.18, "O160": -1.23}, "gap_eV": {"r²SCAN+rVV10": 2.04, "HSE06-D3(BJ)": 3.01}, "dipole_e_Å": -0.08}, {"state": "the surface after the step", "is": "a minimum", "lengths_Å": {"Mo151–O133": 1.9}, "bonded_neighbours_Å": {"O133": "Si85 1.65, Mo151 1.90", "Mo151": "O152 1.68, O153 1.72, O133 1.90, O174 2.03, O170 2.12"}, "bader_charges_e": {"O133": -1.39, "Mo151": 2.72}, "gap_eV": {"r²SCAN+rVV10": 2.26, "HSE06-D3(BJ)": 3.24}, "band_edges_from_the_vacuum_eV": {"r²SCAN+rVV10": {"highest_filled": -5.69, "lowest_empty": -3.44}, "HSE06-D3(BJ)": {"highest_filled": -6.32, "lowest_empty": -3.08}}, "dipole_e_Å": -0.45}, {"state": "the leaving gas", "is": "a molecule of C₅H₈O₂", "lengths_Å": {"H136–O156": 1.03}, "bonded_neighbours_Å": {"H136": "O156 1.03", "O156": "H136 1.03, C155 1.31", "O160": "C158 1.25"}, "bader_charges_e": {"H136": 0.64, "O156": -1.2, "O160": -1.2}, "homo_lumo_gap_eV": {"r²SCAN+rVV10": 4.08, "HSE06-D3(BJ)": 4.96}}], "vibrations_at_its_top": {"method": "r²SCAN+rVV10, harmonic, with imaginary wavenumbers written as negative", "moving_atoms": "C10H19MoNO7", "zero_point_energy_less_the_reactants_eV": 0.01, "wavenumbers_per_cm": [3430, 3404, 3341, 3326, 3209, 3189, 3186, 3141, 3139, 3134, 3132, 3092, 3091, 3091, 3091, 3028, 3025, 3023, 3023, 1640, 1599, 1554, 1547, 1482, 1470, 1468, 1464, 1460, 1459, 1458, 1454, 1412, 1389, 1383, 1376, 1369, 1365, 1305, 1274, 1201, 1197, 1192, 1155, 1108, 1049, 1049, 1043, 1040, 1038, 1033, 1028, 1023, 1022, 990, 970, 953, 951, 946, 931, 927, 890, 836, 807, 800, 731, 691, 676, 671, 664, 660, 658, 652, 627, 573, 570, 538, 525, 505, 468, 452, 442, 436, 397, 378, 365, 341, 337, 314, 290, 281, 274, 249, 218, 193, 179, 175, 156, 138, 137, 128, 114, 112, 105, 93, 88, 78, 73, 71, 50, 45, 42, 33, 28, -80]}, "positions_Å": {"saddle 1": "Si85 1.52 2.24 12.95; O133 1.98 1.30 14.22; H136 1.84 0.33 14.03; Mo151 2.36 1.82 16.36; O152 2.24 1.83 18.04; O153 3.98 2.09 15.88; C154 -1.43 -1.23 16.97; C155 -0.05 -0.64 16.82; O156 0.11 0.37 16.11; C157 1.03 -1.32 17.46; C158 2.34 -1.11 17.12; C159 3.43 -2.02 17.57; O160 2.74 -0.16 16.32; H161 -2.17 -0.64 16.43; H162 -1.69 -1.27 18.03; H163 -1.43 -2.26 16.60; H164 0.79 -2.17 18.09; H165 3.06 -2.78 18.26; H166 3.87 -2.49 16.70; H167 4.21 -1.42 18.05; C168 -1.49 3.63 16.63; C169 0.00 3.68 16.70; O170 0.60 2.81 15.96; C171 0.66 4.65 17.43; C172 2.01 4.91 17.13; C173 2.62 6.24 17.48; O174 2.74 4.09 16.51; H175 -1.96 4.35 17.29; H176 -1.80 3.83 15.60; H177 -1.83 2.62 16.86; H178 0.09 5.37 17.99; H179 1.93 6.89 18.02; H180 3.52 6.08 18.07; H181 2.93 6.74 16.55", "the surface after the step": "Si85 1.52 2.21 13.01; O133 1.95 1.41 14.38; Mo151 2.33 2.29 16.03; O152 2.29 1.13 17.25; O153 3.99 2.63 15.75; C168 -1.95 3.45 16.42; C169 -0.48 3.55 16.64; O170 0.26 2.73 15.99; C171 0.04 4.54 17.47; C172 1.39 4.81 17.54; C173 1.92 6.00 18.26; O174 2.30 4.09 16.96; H175 -2.18 3.89 15.44; H176 -2.26 2.41 16.38; H177 -2.51 4.00 17.17; H178 -0.65 5.21 17.98; H179 1.15 6.52 18.81; H180 2.73 5.70 18.93; H181 2.36 6.68 17.52"}}, {"sort": "addition of the face's O–H to its oxo ligand", "equation": "O–H* + MoO₂(acac)₂ → O–MoO(OH)(acac)₂*", "outcome": "The path that DFT followed, whose products are given, has its saddle 0.12 eV higher in r²SCAN+rVV10. Another proposed top converged to a lower conformer of that saddle, at the same site or an equivalent one. It wasn't followed down, and is given as an approximate top.", "doubts": ["Some of these results are doubtful; see the notes after them."], "values": [{"quantity": "barrier, from the bound molecule to the approximate top", "eV": {"r²SCAN+rVV10": 1.23, "HSE06-D3(BJ)": 1.5, "optB88-vdW": 1.29, "rev-vdW-DF2": 1.24, "ωB97M-V": 1.5}, "agreement": "The slab's 5 methods with dispersion span 0.27 eV, or 22% of r²SCAN+rVV10's value."}, {"quantity": "energy of the approximate top, from the reactants apart", "eV": {"r²SCAN+rVV10": -0.16, "HSE06-D3(BJ)": 0.03, "optB88-vdW": -0.26, "rev-vdW-DF2": 0.03, "ωB97M-V": 0.12}, "agreement": "The slab's 5 methods with dispersion disagree on the sign, and span 0.38 eV, or 238% of r²SCAN+rVV10's value."}, {"quantity": "reaction energy with all the products on the surface, from the reactants apart", "eV": {"r²SCAN+rVV10": -0.74, "HSE06-D3(BJ)": -0.57, "optB88-vdW": -0.8, "rev-vdW-DF2": -0.49, "ωB97M-V": -0.58}, "agreement": "The slab's 5 methods with dispersion agree on the sign, and span 0.31 eV, or 42% of r²SCAN+rVV10's value."}], "notes": ["HSE06-D3(BJ)'s values are less sure, since the program warned of the path's start (dispersion reference change)."], "states": [{"state": "the approximate top", "lengths_Å": {"H149–O153": 1.21, "Mo151–O146": 2.23, "O146–H149": 1.22}, "bonded_neighbours_Å": {"O146": "H149 1.22, Si92 1.65, Mo151 2.23", "H149": "O153 1.21, O146 1.22, Mo151 2.12", "Mo151": "O152 1.70, O153 1.84, O156 2.05, O170 2.08, O174 2.10, O160 2.10, O146 2.23, H149 2.12", "O153": "H149 1.21, Mo151 1.84"}, "bader_charges_e": {"O146": -1.45, "H149": 0.62, "Mo151": 2.8, "O153": -1.03}, "gap_eV": {"r²SCAN+rVV10": 1.32, "HSE06-D3(BJ)": 2.24}, "dipole_e_Å": 0.55}, {"state": "the path's end", "is": "a minimum", "energy_eV": -0.74, "lengths_Å": {"H136–O153": 0.98, "Mo151–O133": 1.96, "O133–H136": 2.06}, "bonded_neighbours_Å": {"O133": "Si85 1.64, Mo151 1.96", "H136": "O153 0.98", "Mo151": "O152 1.68, O133 1.96, O153 1.97, O156 2.07, O174 2.11, O160 2.13, O170 2.13", "O153": "H136 0.98, Mo151 1.97"}, "bader_charges_e": {"O133": -1.4, "H136": 0.59, "Mo151": 2.82, "O153": -1.13, "sum over the atoms from the gas": -0.01}, "gap_eV": {"r²SCAN+rVV10": 2.01, "HSE06-D3(BJ)": 2.92}, "dipole_e_Å": 0.24}], "notes_on_the_results": {"doubts": ["Its saddle is DFT's version of a proposed path's top, and wasn't joined to the reactants and the product, so a higher one may lie on the way."]}}], "other_sorts_that_were_searched": [{"sort": "exchange of its acac with the face's N–H", "equation": "N–H* + MoO₂(acac)₂ → N–MoO₂(acac)* + Hacac", "outcome": "The potential ranked it behind those above, so DFT didn't follow it."}, {"sort": "addition of the face's N–H to its oxo ligand", "equation": "N–H* + MoO₂(acac)₂ → N–MoO(OH)(acac)₂*", "outcome": "The potential ranked it behind those above, so DFT didn't follow it."}], "rates": {"about": "Rates are by transition-state theory, from each named method's energies on r²SCAN+rVV10's structures, with a value for each temperature. The spread is the range of the methods' logarithms. rev-vdW-DF2 and optB88-vdW are close kin, so their agreement shows little. Gases are ideal, with their translation, rigid rotation, symmetry number and spin. Calculated vibrations are r²SCAN+rVV10's harmonic ones, of the whole molecule and of the surface's light atoms that it engages. A small imaginary one counts as real, and any under 50 cm⁻¹ is raised to that. Estimated vibrations come from a rule of ours, which turns a gas's rigid motions into soft vibrations and is fitted to calculated ones, so their prefactors are only typical ones. On 919 calculated states, most of them outside that fit, it misses the free energy's thermal part by 12% on average (about 13-fold in a rate at 280 °C), and by far more with bulky ligands, so it's shifted to match a like calculated state where there is one. Every site is taken to cover 0.2 nm², to match the calculated one, to ignore its neighbours and to trap each molecule that strikes it while it's empty. Desorption follows from that by detailed balance. “At once” marks a constant over kT/h, about 10¹³ s⁻¹, where this theory fails and no spread is given. A reaction's rate is how fast an unreacted site is converted for good, if that were its only reaction. A product can fall back until its by-product leaves, or until a further step uses it up, which is assumed to take a second. Only the time that a site spends unreacted is counted, so a rate can exceed that step's. The rate includes the wait for a molecule, so it can't exceed the collisions, and methods that all reach that limit may still differ on the barrier. Tunnelling, other conformers and a weakly bound molecule's free gliding are left out, so the spread isn't the whole error. These are single steps on an ideal face, and not rates of growth.", "celsius": [150, 250, 350, 450], "gas_pressure_Pa": 10, "log10_collisions_with_a_site_per_second": [4.2, 4.1, 4.1, 4.0], "the_whole_molecule": {"vibrations": "calculated", "entropy_of_adsorption_J_per_mol_K_at_250_C_and_1_bar": -223, "desorption": {"log10_prefactor_per_second_at_250_C": 19.5, "arrhenius_activation_energy_eV_at_250_C": {"r²SCAN+rVV10": 1.3, "rev-vdW-DF2": 1.12, "optB88-vdW": 1.46, "HSE06-D3(BJ)": 1.38, "ωB97M-V": 1.29}, "log10_rate_constant_per_second": {"r²SCAN+rVV10": [4.0, 7.0, 9.0, 10.4], "rev-vdW-DF2": [6.2, 8.7, 10.4, 11.7], "optB88-vdW": [2.1, 5.5, 7.7, 9.3], "HSE06-D3(BJ)": [3.1, 6.2, 8.4, 9.9], "ωB97M-V": [4.1, 7.1, 9.1, 10.5], "spread": [4.1, 3.2, 2.7, 2.4]}}, "log10_share_of_sites_taken_if_it_did_not_react": {"r²SCAN+rVV10": [-0.2, -2.9, -4.9, -6.4], "rev-vdW-DF2": [-2.0, -4.6, -6.4, -7.6], "optB88-vdW": [0.0, -1.4, -3.6, -5.3], "HSE06-D3(BJ)": [0.0, -2.1, -4.3, -5.8], "ωB97M-V": [-0.3, -3.0, -5.0, -6.4], "spread": [2.0, 3.2, 2.8, 2.3]}}, "reactions": [{"equation": "O–H* + MoO₂(acac)₂ → O–MoO₂(acac)* + Hacac", "vibrations": "calculated", "over_its_transition_state_from_the_bound_molecule": {"log10_prefactor_per_second_at_250_C": 12.5, "arrhenius_activation_energy_eV_at_250_C": {"r²SCAN+rVV10": 0.68, "rev-vdW-DF2": 0.7, "optB88-vdW": 0.64, "HSE06-D3(BJ)": 0.73, "ωB97M-V": 0.63}, "log10_rate_constant_per_second": {"r²SCAN+rVV10": [4.4, 5.9, 7.0, 7.7], "rev-vdW-DF2": [4.2, 5.8, 6.8, 7.6], "optB88-vdW": [4.9, 6.4, 7.4, 8.1], "HSE06-D3(BJ)": [3.8, 5.5, 6.6, 7.4], "ωB97M-V": [5.0, 6.4, 7.4, 8.1], "spread": [1.2, 0.9, 0.8, 0.7]}}, "log10_reverse_rate_constant_per_second": {"r²SCAN+rVV10": [8.7, 9.3, 9.8, 10.1], "rev-vdW-DF2": [8.3, 9.0, 9.5, 9.8], "optB88-vdW": [8.5, 9.1, 9.6, 9.9], "HSE06-D3(BJ)": [7.5, 8.4, 9.0, 9.4], "ωB97M-V": [8.1, 8.8, 9.3, 9.7], "spread": [1.2, 0.9, 0.8, 0.7]}, "desorption_of_its_by_product": {"log10_prefactor_per_second_at_250_C": 17.5, "arrhenius_activation_energy_eV_at_250_C": {"r²SCAN+rVV10": 0.52, "optB88-vdW": 0.67, "HSE06-D3(BJ)": 0.47, "ωB97M-V": 0.58}, "log10_rate_constant_per_second": {"r²SCAN+rVV10": [11.3, 12.5, "at once", "at once"], "rev-vdW-DF2": [12.3, "at once", "at once", "at once"], "optB88-vdW": [9.5, 11.0, 12.0, 12.8], "HSE06-D3(BJ)": [11.9, 13.0, "at once", "at once"], "ωB97M-V": [10.5, 11.9, 12.8, "at once"], "spread": [2.8, null, null, null]}}, "log10_chance_that_a_colliding_molecule_reacts_before_it_leaves": {"r²SCAN+rVV10": [-0.2, -1.1, -2.0, -2.7], "rev-vdW-DF2": [-2.0, -3.0, -3.6, -4.0], "optB88-vdW": [0.0, 0.0, -0.5, -1.2], "HSE06-D3(BJ)": [-0.1, -0.8, -1.8, -2.4], "ωB97M-V": [-0.1, -0.8, -1.7, -2.4], "spread": [2.0, 3.0, 3.1, 2.8]}, "log10_rate_per_site_per_second_if_it_were_the_only_reaction": {"r²SCAN+rVV10": [3.8, 3.0, 2.0, 1.4], "rev-vdW-DF2": [2.1, 1.1, 0.5, 0.0], "optB88-vdW": [4.1, 4.1, 3.6, 2.8], "HSE06-D3(BJ)": [3.6, 3.3, 2.3, 1.6], "ωB97M-V": [4.0, 3.3, 2.4, 1.6], "spread": [2.0, 3.0, 3.1, 2.8]}}, {"equation": "O–H* + MoO₂(acac)₂ → O–MoO(OH)(acac)₂*", "note": "An approximate top stands in for its transition state, so its rate is rough. By r²SCAN+rVV10 at 150 °C its product mostly falls back, so its rate rests on the assumed further step, and would be higher if that is quicker.", "vibrations": "calculated and estimated", "over_its_transition_state_from_the_bound_molecule": {"log10_prefactor_per_second_at_250_C": 12.2, "log10_rate_constant_per_second": {"r²SCAN+rVV10": [-1.3, 1.3, 3.0, 4.3], "rev-vdW-DF2": [-1.4, 1.2, 2.9, 4.2], "optB88-vdW": [-2.0, 0.7, 2.5, 3.9], "HSE06-D3(BJ)": [-4.6, -1.4, 0.8, 2.4], "ωB97M-V": [-4.5, -1.3, 0.9, 2.4], "spread": [3.3, 2.7, 2.2, 1.9]}}, "log10_rate_per_site_per_second_if_it_were_the_only_reaction": {"r²SCAN+rVV10": [-7.8, -9.1, -10.3, -11.1], "rev-vdW-DF2": [-10.5, -11.6, -12.3, -12.8], "optB88-vdW": [-8.8, -8.6, -9.8, -10.7], "HSE06-D3(BJ)": [-10.6, -10.7, -11.6, -12.2], "ωB97M-V": [-9.6, -10.6, -11.5, -12.2], "spread": [2.8, 3.0, 2.5, 2.1]}}]}, "notes_on_the_results": {"doubts": ["The crystal's own narrow channels run straight through the slab, to its held back. Its lowest empty level lies at its back.", "D3's coefficients for Mo switch near these structures, by a step of about 0.10 eV for each such atom, so HSE06-D3(BJ)'s values are less sure."]}, "run_times": ["placing of the adsorbate's starts, by geometry alone: 10 s on 4 vCPUs (Intel Xeon).", "relaxations with a learned potential, and not DFT, 2 runs (181 atoms): 2 to 78 s each on one shared H100.", "anneals by molecular dynamics, and relaxations with a learned potential, and not DFT, 3 runs (166 to 181 atoms): 33 to 65 s each on one shared H100.", "search for poses with the learned potential PET-MAD-S 1.6.0 and D3 (181 atoms): 2,793 s on 16 vCPUs (AMD EPYC).", "r²SCAN+rVV10 relaxation, with the learned potential PET-MAD choosing the steps, 14 runs (150 to 181 atoms): 42 to 169 s each on 16 vCPUs (AMD EPYC, Intel Xeon).", "r²SCAN+rVV10 single point, with a search for lower electronic states, 18 runs (150 to 181 atoms): 46 to 520 s each on 16 vCPUs (AMD EPYC, Intel Xeon).", "r²SCAN+rVV10 relaxation of a molecule in the DFT code, with the learned potential PET-MAD choosing the steps (31 atoms): 45 s on 16 vCPUs (AMD EPYC).", "r²SCAN+rVV10 single point of a molecule in the DFT code, with a search for lower electronic states (31 atoms): 78 s on 16 vCPUs (AMD EPYC).", "search for the step's paths with the learned potential PET-MAD and D3(BJ), 4 runs (181 atoms): 6,960 to 12,743 s each on 32 vCPUs (AMD EPYC).", "first guesses at the step's saddles with the learned potential PET-MAD and D3(BJ), 4 runs (181 atoms): 535 to 846 s each on 16 vCPUs (AMD EPYC).", "searches for saddles and their ends with a learned potential, and not DFT, 11 runs (181 atoms): 40 to 852 s each on one shared H100.", "turning groups about their bonds, with no energies, 3 runs: 3 to 4 s each on 4 vCPUs (AMD EPYC).", "checks of the proposed structures with the learned potential PET-MAD and D3(BJ), 3 runs (181 atoms): 305 to 857 s each on 8 vCPUs (AMD EPYC, Intel Xeon).", "r²SCAN+rVV10 search for saddles and their ends in the DFT code, with the learned potential PET-MAD choosing the steps, 2 runs (181 atoms): 895 to 4,818 s each on 32 vCPUs (AMD EPYC).", "r²SCAN+rVV10 search for saddles and their ends in the DFT code, with the learned potential PET-MAD choosing the steps, 2 runs (181 atoms): 2,008 to 2,426 s each on 16 vCPUs (Intel Xeon).", "r²SCAN+rVV10 relaxation of a molecule in the DFT code, with the learned potential PET-MAD choosing the steps (15 atoms): 50 s on 8 vCPUs (AMD EPYC).", "r²SCAN+rVV10 single point of a molecule in the DFT code, with a search for lower electronic states (15 atoms): 44 s on 8 vCPUs (AMD EPYC).", "rev-vdW-DF2 single point of a molecule in the DFT code, with a search for lower electronic states (31 atoms): 27 s on 16 vCPUs (AMD EPYC).", "optB88-vdW single point of a molecule in the DFT code, with a search for lower electronic states (31 atoms): 25 s on 16 vCPUs (AMD EPYC).", "HSE06-D3(BJ) single point of a molecule in the DFT code, with a search for lower electronic states (31 atoms): 61 s on 16 vCPUs (AMD EPYC).", "ωB97M-V single point of a molecule in the DFT code, with a search for lower electronic states (31 atoms): 420 s on 16 vCPUs (Intel Xeon).", "rev-vdW-DF2 single point of a molecule in the DFT code, with a search for lower electronic states (15 atoms): 60 s on 8 vCPUs (Intel Xeon).", "optB88-vdW single point of a molecule in the DFT code, with a search for lower electronic states (15 atoms): 30 s on 8 vCPUs (AMD EPYC).", "HSE06-D3(BJ) single point of a molecule in the DFT code, with a search for lower electronic states (15 atoms): 39 s on 8 vCPUs (AMD EPYC).", "ωB97M-V single point of a molecule in the DFT code, with a search for lower electronic states (15 atoms): 183 s on 8 vCPUs (Intel Xeon).", "rev-vdW-DF2 single point, with a search for lower electronic states, 3 runs (150 to 181 atoms): 41 to 108 s each on 16 vCPUs (AMD EPYC).", "optB88-vdW single point, with a search for lower electronic states, 3 runs (150 to 181 atoms): 40 to 194 s each on 16 vCPUs (AMD EPYC, Intel Xeon).", "HSE06-D3(BJ) single point, with a search for lower electronic states (150 atoms): 17 s on one H200.", "ωB97M-V single point, with a search for lower electronic states (150 atoms): 26 s on one H200.", "rev-vdW-DF2 single points on 6 structures in the DFT code, with a search for lower electronic states (181 atoms): 685 s on 16 vCPUs (Intel Xeon).", "optB88-vdW single points on 6 structures in the DFT code, with a search for lower electronic states (181 atoms): 494 s on 16 vCPUs (Intel Xeon).", "HSE06-D3(BJ) single points on 6 structures in the DFT code, with a search for lower electronic states (181 atoms): 1,635 s on 16 vCPUs (AMD EPYC).", "a run of the DFT code that needed more memory, 2 runs (181 atoms): 517 to 2,221 s each on 16 vCPUs (AMD EPYC, Intel Xeon).", "ωB97M-V single points on 6 structures in the DFT code, with a search for lower electronic states (181 atoms): 5,613 s on 32 vCPUs (Intel Xeon).", "rev-vdW-DF2 single points on 3 structures in the DFT code, with a search for lower electronic states (181 atoms): 360 s on 16 vCPUs (Intel Xeon).", "optB88-vdW single points on 3 structures in the DFT code, with a search for lower electronic states (181 atoms): 545 s on 16 vCPUs (Intel Xeon).", "HSE06-D3(BJ) single points on 3 structures in the DFT code, with a search for lower electronic states (181 atoms): 1,953 s on 16 vCPUs (Intel Xeon).", "ωB97M-V single points on 3 structures in the DFT code, with a search for lower electronic states (181 atoms): 2,074 s on 32 vCPUs (Intel Xeon).", "r²SCAN+rVV10 force constants by finite differences in the DFT code, 29 runs (31 to 181 atoms): 335 to 2,307 s each on 16 vCPUs (AMD EPYC, Intel Xeon).", "HSE06-D3(BJ) single point, with a search for lower electronic states, 2 runs (181 atoms): 398 to 407 s each on 16 vCPUs (Intel Xeon).", "ωB97M-V single point, with a search for lower electronic states, 2 runs (181 atoms): 783 to 2,675 s each on 16 vCPUs (AMD EPYC, Intel Xeon).", "r²SCAN+rVV10 force constants by finite differences in the DFT code (15 atoms): 449 s on 8 vCPUs (AMD EPYC)."]}